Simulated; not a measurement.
{"formula": "CeNiGa6", "space_group": "P4/mmm", "property": "Bader charges", "method": {"name": "r²SCAN, with Bader's analysis of the density", "program": "our DFT code", "known_error": "In our tests on over 100 crystals, our DFT code's and VASP's mean charges of an element differed by 0.01 e in the median, and by about 0.3 e at most, in perchlorates, where our DFT code's match a calculation with all the electrons."}, "notes": ["Sites are numbered by element in the order of the structure's list, and are given only where an element's atoms differ by 0.05 e or more.", "A Bader charge is not an oxidation state: in a salt it's usually smaller, and in an alloy it also counts how the atoms share the space.", "Our own script averages the atoms' charges, and gives any maximum of the density on a bond between two like atoms of a non-metal or metalloid to those atoms.", "Electrons between the atoms, as in an electride, count as an atom's unless the density has a maximum there.", "The remaining notes are on the crystal's structure and ground state.", "r²SCAN leaves the 4f electron of trivalent Ce at the Fermi level, which can make an insulator a metal. A partly filled 4f shell has several states in r²SCAN, and a calculation can end in one that is up to 0.1 eV per atom above the lowest.", "r²SCAN can give a metal moments that are too large, or that the real one lacks, and can choose the wrong order."], "caution": "The crystal's structure or ground state is in some doubt; see the notes after the results.", "values": {"mean_charges_e": {"Ce": 1.41, "Ni": -0.58, "Ga": -0.14}, "charges_of_unlike_sites_e": {"Ga1": -0.53, "Ga2": 0.05}, "mean_basin_volumes_Å3": {"Ce": 21.8, "Ni": 14.6, "Ga": 17.5}}, "structure": {"cell": {"a": 4.253, "c": 7.821}, "sites": [["Ce", "1a", 0, 0, 0], ["Ni", "1b", 0, 0, 0.5], ["Ga", "2h", 0.5, 0.5, 0.1527], ["Ga", "4i", 0, 0.5, 0.3362]], "relaxed_in": "r²SCAN", "starting_structure": "a calculated one from the Materials Project"}, "ground_state": {"method": "r²SCAN", "program": "our DFT code", "energy_above_hull_meV_per_atom": 0, "magnetic_order": "antiferromagnetic", "kind_of_order_is_decided_in_this_method": false}, "notes_on_the_results": {"notes": ["The remaining notes are on the crystal's structure and ground state.", "The magnetic order is undecided, since the states that were compared may fill their orbitals differently."]}, "run_times": {"this_property": ["Our DFT code, r²SCAN single point with Bader charges (16 atoms, 320 k-points, spin-polarised): 72 s on 16 vCPUs (AMD EPYC)."]}}